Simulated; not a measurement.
{"formula": "NbIrZn2", "space_group": "Pmmn", "property": "orbital make-up of the electronic states", "method": {"name": "r²SCAN, with Löwdin's projections of the states", "program": "our DFT code", "known_error": "In our tests on 61 crystals, our DFT code and VASP agreed within 0.05 eV on a centre and 1 point on a share nine times in ten, but another choice of orbitals often changes a share by 10 to 60% of itself, and typically moves a centre by 0.1 eV, or by 0.3 for an early metal's d and 0.7 for a metal's p."}, "notes": ["Our DFT code projects the states on free atoms' orbitals, made orthogonal by Löwdin's method, and our own script averages over energy, so counts and shares are approximate.", "A shell's centre is the mean energy of the middle 80% of its filled states, over all its element's atoms, and its marks are the means around their 10% and 90% points. Its count includes its share of the bonds, so a formally empty shell has one too.", "In our tests against measurement (in arXiv:1505.05245 and arXiv:2007.11150), r²SCAN put the d states of Zn and Cd 1.6 to 3.2 eV too high.", "Energies are from the Fermi level, and states are counted down to −12 eV, or −17 for Nb 4d and Zn 3d. A shell may have gaps between its marks, so its centre is a mean and needn't be a level. Weight in a distant band can pull a mark far out, and the centre too.", "Densities of states are of both spins, and are converged to about 5%, except beside narrow peaks and in dips. Those at the Fermi level are averaged over about 0.1 eV, so beside a steep edge they take in its tail.", "The rest of the states lies in shells that aren't named, such as most elements' outer s, or in no orbital, as between the atoms. Most metals' empty p shells aren't projected on, so their neighbours' counts and shares take in part of that weight.", "These states are calculated without spin–orbit coupling, which would split Ir 5d."], "values": {"filled_shells": {"Nb 4d": {"electrons_per_atom": 4.6, "centre_eV": -2.83, "lower_mark_eV": -6.0, "upper_mark_eV": -0.7}, "Ir 5d": {"electrons_per_atom": 8.1, "centre_eV": -3.55, "lower_mark_eV": -5.6, "upper_mark_eV": -1.8}, "Zn 3d": {"electrons_per_atom": 10.0, "centre_eV": -7.68, "lower_mark_eV": -8.2, "upper_mark_eV": -7.0}}, "states_at_the_fermi_level_per_eV_per_atom": 0.25, "mean_states_per_eV_per_atom_in_ranges_from_the_fermi_level": {"−1.5 to 0 eV": 0.51, "−0.3 to 0 eV": 0.25, "0 to 0.3 eV": 0.32, "0 to 1.5 eV": 0.61}, "shares_at_the_fermi_level_percent": {"Nb 4d": 46, "Ir 5d": 22, "Zn 3d": 2, "the rest": 30}, "states_at_the_fermi_level_per_eV_per_atom_of_its_element": {"Nb 4d": 0.47, "Ir 5d": 0.22, "Zn 3d": 0.008}}, "structure": {"origin_choice": 2, "cell": {"a": 4.275, "b": 5.445, "c": 5.233}, "sites": [["Nb", "2a", 0.25, 0.25, 0.0785], ["Ir", "2b", 0.25, 0.75, 0.1962], ["Zn", "4e", 0.25, 0.5082, 0.6318]], "relaxed_in": "r²SCAN", "starting_structure": "a calculated one from the Alexandria database"}, "ground_state": {"method": "r²SCAN", "program": "our DFT code", "energy_above_hull_meV_per_atom": 19, "magnetic_order": "none"}, "notes_on_the_results": {"notes": ["Within 1.5 eV of the Fermi level the density of states, per eV and atom and averaged over about 0.1 eV, is highest (1.03) at +1.20 eV. Within 1.5 eV of the Fermi level it is lowest (0.25) at −0.05 eV."]}, "run_times": {"this_property": ["Our DFT code, r²SCAN single point with density of states (8 atoms, 392 k-points, 2,340-point k-mesh for the density of states): 17 s on 16 vCPUs (AMD EPYC)."]}}